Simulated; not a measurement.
{"formula": "Pb2O(OH)I", "space_group": "C2/m", "property": "Bader charges", "method": {"name": "r²SCAN+rVV10, with Bader's analysis of the density", "program": "our DFT code", "known_error": "In our tests on over 100 crystals, our DFT code's and VASP's mean charges of an element differed by 0.01 e in the median, and by about 0.3 e at most, in perchlorates, where our DFT code's match a calculation with all the electrons."}, "notes": ["A Bader charge is not an oxidation state: in a salt it's usually smaller, and in an alloy it also counts how the atoms share the space.", "Our own script averages the atoms' charges, and gives any maximum of the density on a bond between two like atoms of a non-metal or metalloid to those atoms.", "The values leave out spin–orbit coupling.", "The remaining notes are on the crystal's structure and ground state.", "The gap in r²SCAN+rVV10 is typically 20 to 30% too narrow, by our tests.", "With spin–orbit coupling a gap in r²SCAN+rVV10 is usually too narrow, so it needn't be nearer the real one than the gap without."], "caution": "The crystal's structure or ground state is in some doubt; see the notes after the results.", "values": {"mean_charges_e": {"Pb": 1.3, "O": -1.26, "H": 0.56, "I": -0.64}, "mean_basin_volumes_Å3": {"Pb": 28.4, "O": 16.8, "H": 2.6, "I": 54.2}}, "structure": {"cell": {"a": 15.592, "b": 4.112, "c": 9.867, "beta": 109.09}, "sites": [["Pb", "4i", 0.1657, 0, 0.0479], ["Pb", "4i", 0.176, 0, 0.6501], ["O", "4i", 0.2429, 0, 0.3289], ["O", "4i", 0.2482, 0, 0.8898], ["H", "4i", 0.1839, 0, 0.3429], ["I", "4i", 0.0115, 0, 0.2737]], "relaxed_in": "r²SCAN+rVV10", "starting_structure": "a calculated one from the Materials Project"}, "ground_state": {"method": "r²SCAN+rVV10", "program": "our DFT code", "energy_above_hull_meV_per_atom": 116, "magnetic_order": "none"}, "notes_on_the_results": {"notes": ["The remaining notes are on the crystal's structure and ground state.", "Started from a learned potential's guess instead, DFT relaxes the crystal into another form, with space group C2/m and 25.16 Å³ per atom, which is 6 meV per atom lower, and which the energy above the hull doesn't count."]}, "run_times": {"this_property": ["Our DFT code, r²SCAN+rVV10 single point with Bader charges (12 atoms, 135 k-points): 14 s on 16 vCPUs (AMD EPYC)."]}}